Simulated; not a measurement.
{"formula": "Rb2CrBrCl3", "space_group": "Aea2", "property": "band gap", "method": {"name": "HSE06, without phonons or spin–orbit coupling", "program": "dft", "known_error": "In our tests on 44 magnetic insulators of 3d metals, HSE06 missed the measured gap, mostly an edge of absorption, by 0.7 eV on average, and was usually too wide."}, "notes": ["The least direct gap is taken within one spin.", "HSE06's band edges were sought on its k-mesh, at points where the ground state's bands lie at or near their edges, and where its own levels pointed to a narrower gap. So a place that symmetry doesn't fix is usually taken from those bands, and is only rough.", "Excitations within a partly filled d shell can absorb light far below this gap.", "Coordinates of k are in the reciprocal axes of the conventional cell.", "The remaining notes are on the crystal's structure and ground state.", "r²SCAN+U+rVV10 can choose the wrong magnetic order, or give one to a crystal that really has none."], "caution": "The crystal's structure or ground state is in some doubt; see the notes after the results.", "structure": {"cell": {"a": 7.157, "b": 7.157, "c": 16.132}, "sites": [["Rb", "4a", 0, 0, 0], ["Rb", "4a", 0, 0, 0.2749], ["Cr", "4a", 0, 0, 0.6317], ["Br", "4a", 0, 0, 0.7937], ["Cl", "4a", 0, 0, 0.4808], ["Cl", "8b", 0.2358, 0.2358, 0.6339]], "relaxed_in": "r²SCAN+U+rVV10 (U = 1 eV on Cr)", "starting_structure": "a calculated one from the Materials Project"}, "values": {"band_gap_eV": 2.88, "gap_type": "indirect", "valence_top_at": "near k = (0.27, 0, 1)", "conduction_bottom_at": "near k = (0, 0.53, 0.08)", "least_direct_gap_eV": 2.92, "least_direct_gap_at": "near k = (0, 0.33, 1)", "sizes_of_the_largest_moments_within_atomic_spheres_μB": {"Cr": 3.46}}, "ground_state": {"method": "r²SCAN+U+rVV10", "program": "dft", "energy_above_hull_meV_per_atom": 2, "band_gap_eV": 1.28, "magnetic_order": "ferromagnetic", "kind_of_order_is_decided_in_this_method": false}, "notes_on_the_results": {"notes": ["Both edges belong to the majority spin.", "The remaining notes are on the crystal's structure and ground state.", "The magnetic order is undecided, since the lowest states are too close to rank with confidence.", "The gap depends on the order: in r²SCAN+U+rVV10 and on the same k-points, another state, with opposed spins and no net moment, has a gap that is 0.05 eV wider."]}, "run_times": {"this_property": ["HSE06 single point with band energies (14 atoms, 3×3×3 k-mesh, bands at 10 k-points, spin-polarised): 48 s on 16 vCPUs (AMD EPYC)."]}}